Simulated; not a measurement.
{"property": "binding of a point defect to a dislocation", "host": "ZnO", "host_structure": "wurtzite", "dislocation": "threading screw (c-type) dislocation", "burgers_vector": "[0001], 5.21 Å long", "line": "[0001]", "form": "a bonding from a further search", "defect": "interstitial Ag", "series": ["Interstitials at the threading screw (c-type) dislocation in ZnO, by defect", "Interstitial Ag at the dislocations of ZnO, by dislocation"], "definition": "The defect's energy in the perfect crystal less that at its best place found at the core, each over the same cell without it, so that a positive value means attraction. The defect is defined by the atoms added and removed, and may take any shape. The main value has the Fermi level at the middle of each method's own gap, and on each side the charge that HSE06 makes stable there, among those found. The cores' own bands keep their filling.", "cell": "A periodic cell of 672 atoms, 10.4 Å long along the line, has two straight dislocations of opposite sign. Each lies 19 Å from the nearest other, and the cell was strained to cancel its mean stress, except along the line. One dislocation takes the defect.", "method": "Plane-wave PAW DFT in our DFT code, at 0 K, with no vibrations or spin–orbit coupling. Every run has a cutoff of 330 eV (the middle of its fade, and below the program's default for many elements) and Gaussian smearing of 0.01 eV. r²SCAN relaxed the structures, at its own lattice. The values in HSE06 and a dielectric-dependent r²SCAN hybrid (23.0% exact exchange, which is 1/ε∞ in r²SCAN) are single points on those. Each supercell's energy follows our DFT code's search for lower electronic states, magnetic ones included. The reference is a perfect supercell of 672 atoms with the same length along the line. Forces are under 0.02 eV/Å, at the k-point (¼, ¼, ¼). Charged cells have Kumagai and Oba's correction, with r²SCAN's static permittivity (a mean of 9.1), and the two cells are aligned by the potential at the atoms farthest from the cores. A charge counts only where our own test finds its carriers bound to the defect, and not spread through the cell or along a core. A carrier that only a hybrid's own relaxation would trap is missed.", "search": "At the core the learned potential PET-MAD made 96 relaxations, from unlike hollows and other places and from random leaps. At each charge of the main search another learned potential relaxed 76 starts. In 184 more in all, the interstitial had changed places with a near atom. DFT relaxed 19 structures: the lowest of those, and at other charges its own lowest. The perfect crystal was searched likewise, with 12 in DFT.", "known_errors": "This kind of calculation missed its small check against measurements. In Si, r²SCAN binds neutral O 44% and neutral B 90% more strongly than measured, and neutral Au 53% more weakly, though measurements average over sites. A weaker check of sites, mostly against images of nitride alloys, passed with 9 of 10: in eight cases in GaN, AlN and diamond (four from one experiment) r²SCAN puts the solute on the observed side of the core, as its size alone would, and in GaN it picks the dislocation that gathers more Al, but not the one that gathers more Mg. Binding energies in other hosts, and the charge levels, are unchecked. In 15 repeats, a cell with 1.8 times the atoms changed r²SCAN's binding by 0.025 eV (3%) on average, and by up to 0.08 eV (20%) for a charged dopant in GaAs. In 5, a longer line changed it by 0.016 eV (1%) on average. In 29 random cases, two searches from different seeds, one twice as wide and neither with exchanges of atoms, gave main values within 0.05 eV in 25. For a vacancy and an interstitial in SiC they differed by 0.6 and 0.7 eV (19 and 66%). In 6 cases the energy at some charge differed by over 0.1 eV, so the other charges and the levels are less sure. On 67 bindings in 14 semiconductors, r²SCAN in VASP differed by 0.024 eV (2%) on average, and at most by 0.18 eV (43%), for Cu in InP. That leaves out five in which VASP ended in another spin state, and those in which it gave no value. In 58 tests of r²SCAN, PBEsol and RPBE on small cells, these settings gave forces within 0.5% of those at 600 eV with the default cores.", "charge": {"at_the_core": 1, "in_the_perfect_crystal": 1}, "binding_energy_eV": {"r²SCAN": 3.05, "HSE06": 3.06, "dielectric-dependent r²SCAN hybrid": 3.09}, "agreement": "All find attraction. They span 0.04 eV, or 1% of their mean size.", "by_charge": {"+3": {"r²SCAN at the core": "leaves holes in a band", "r²SCAN in the perfect crystal": "leaves holes in a band"}, "+2": {"r²SCAN at the core": "leaves holes in a band", "r²SCAN in the perfect crystal": "not calculated"}, "+1": {"r²SCAN at the core": "3 O at 2.12–2.38 Å, 0.0 μB", "r²SCAN in the perfect crystal": "5 O + 3 Zn at 2.14–2.63 Å, 0.0 μB", "binding_eV": {"r²SCAN": 3.05, "HSE06": 3.06}}, "0": {"r²SCAN at the core": "3 O + 2 Zn at 2.19–2.63 Å, 1.0 μB, but not stable while the clean core is neutral, so the core itself may hold these carriers", "r²SCAN in the perfect crystal": "leaves electrons in a band"}, "−1": {"r²SCAN at the core": "3 O + 3 Zn at 2.27–2.82 Å, 0.0 μB, but not stable while the clean core is neutral, so the core itself may hold these carriers", "r²SCAN in the perfect crystal": "leaves electrons in a band"}}, "charge_levels": {"about": "Transitions between the charges that count, in eV above the perfect crystal's valence edge, so with no shallow, hydrogen-like ones. HSE06 has only the charges that r²SCAN makes stable, or nearly so, in or near its gap, at the core or in the crystal. The core's are given only within the window in which the clean core stays neutral, as judged by the clean array's bands and by opening or forming a bond to trap two carriers, with like trials of one. Here it's narrowed by a deeper trap, which separate runs found by relaxing a guest's charged form without the guest.", "r²SCAN": {"crystal's_gap": 1.26, "in_the_perfect_crystal": "none found", "window": [0.1, 1.17], "at_the_core": "none found", "binding_eV_with_the_Fermi_level_at_the_window's_ends": [3.05, 3.05]}, "HSE06": {"crystal's_gap": 2.54, "in_the_perfect_crystal": "none found", "window": [0.81, 2.42], "at_the_core": "none found", "binding_eV_with_the_Fermi_level_at_the_window's_ends": [3.06, 3.06]}}, "by_place": {"about": "r²SCAN's binding at each unlike place that it relaxed, with the charge +1 there and in the perfect crystal.", "columns": ["x from the core's middle (Å)", "y", "the clean site's volume (% over the crystal's)", "nearest atoms", "binding (eV)"], "rows": [[0.2, 0.4, 6.1, "3 O at 2.12–2.38 Å", 3.05], [-2.8, -0.9, 2.2, "3 O + 3 Zn at 2.29–2.82 Å", 3.0], [1.6, -2.3, 1.4, "3 O + 2 Zn at 2.15–2.67 Å", 2.72], [1.8, -2.1, 1.0, "3 O + 1 Zn at 2.12–2.61 Å", 2.69], [0.1, -0.7, 7.2, "4 O + 3 Zn at 2.21–2.72 Å", 2.58], [-0.1, 1.4, 6.7, "2 O at 2.06–2.13 Å", 2.56]]}, "structures_in_r²SCAN": {"about": "Of the main states. Atoms are given in Å from the guest, with z along the line, and at the core y normal to {1-100}. The crystal's nearest neighbours are 1.97 Å apart. An interstitial's clean site is the six nearest atoms of the clean cell. A Löwdin charge depends on its basis, and suits only a comparison of the two places.", "clean_core": {"period_ang": 10.42, "in_10.42_ang_of_line": {"rings_of_3_4_5_or_7_atoms": {"4": 4}, "atoms_without_their_four_usual_neighbours": {"O bonded to 3 Zn": 2, "Zn bonded to 3 O": 2}}, "shortest_and_longest_bonds_ang": {"Zn–O": [1.87, 2.15]}, "least_and_greatest_bond_angle_deg": [79, 162]}, "at_the_core": {"ang_from_the_core's_middle": 0.4, "clean_site's_Voronoi_volume_percent_over_the_crystal's": 6.1, "electron's_potential_energy_at_the_clean_site_over_the_far_atoms'_eV": -0.23, "nearest_atoms": "3 O at 2.12–2.38 Å", "host_atoms_that_moved_over_0.3_bonds": 3, "Lowdin_charge_e": 0.59, "moment_added_to_the_cell_muB": 0.0, "charge_correction_eV": 0.04, "atoms": ["Ag 0.00 0.00 0.00", "O 1.32 1.61 0.40", "O -0.18 -1.89 -0.98", "O 0.31 0.33 -2.34", "Zn -2.03 1.72 0.18", "Zn -0.27 -2.07 1.68", "Zn 1.68 1.54 -1.66", "Zn 1.60 -2.48 -0.30", "Zn -0.75 0.23 2.97", "Zn 2.96 0.55 0.70", "O -1.94 1.42 2.10", "O 3.03 -1.17 -0.40", "Zn -0.21 -1.45 -2.93", "O -1.96 -2.46 0.92", "O 1.60 -2.36 1.69", "Zn -2.06 -2.38 -1.08", "O -3.44 0.47 -0.15"]}, "in_the_perfect_crystal": {"nearest_atoms": "5 O + 3 Zn at 2.14–2.63 Å", "host_atoms_that_moved_over_0.3_bonds": 2, "Lowdin_charge_e": 0.59, "moment_added_to_the_cell_muB": 0.0, "charge_correction_eV": 0.04, "atoms": ["Ag 0.00 0.00 0.00", "O 0.00 -1.00 1.89", "O 1.64 -0.04 -1.76", "O -1.64 -0.04 -1.76", "Zn 0.00 -1.16 -2.11", "Zn 1.80 -0.02 1.91", "Zn -1.80 -0.03 1.91", "O 1.64 1.78 1.02", "O -1.64 1.78 1.02", "Zn 1.67 1.86 -1.02", "Zn -1.68 1.86 -1.02", "O 0.00 2.75 -1.57", "Zn 0.00 2.76 1.62", "Zn 0.00 -2.95 1.76", "Zn 3.22 -0.98 -0.99", "Zn -3.22 -0.98 -0.99", "O 0.00 -3.02 -1.79", "O 3.22 -0.98 1.00", "O -3.23 -0.98 1.00"]}}, "run_times": ["r²SCAN relaxation of the host alone in the dipole's cell, with a search for lower electronic states, in our DFT code (672 atoms): 1,068 s on 32 vCPUs (AMD EPYC).", "a search of a defect's sites and shapes, with the learned potential PET-MAD, 2 runs (672 atoms): 473 to 547 s each on 16 vCPUs (AMD EPYC, Intel Xeon).", "r²SCAN relaxation of the defect in the dipole's cell, with a search for lower electronic states, in our DFT code, 19 runs (673 atoms): 49 to 350 s each on one H100.", "relaxations with a learned potential, and not DFT, 14 runs (673 atoms): 13 to 40 s each on one shared H100.", "r²SCAN relaxation of the host after the guest has left, in the dipole's cell, with a search for lower electronic states, in our DFT code, 4 runs (672 atoms): 42 to 48 s each on one H100.", "HSE06 single point of the defect in the dipole's cell, with a search for lower electronic states, in our DFT code, 3 runs (673 atoms): 91 to 147 s each on one H100.", "HSE06 single point of the host alone in the dipole's cell, with a search for lower electronic states, in our DFT code (672 atoms): 81 s on one H200.", "r²SCAN relaxation of carriers that the clean core traps, in the dipole's cell, with a search for lower electronic states, in our DFT code, 2 runs (672 atoms): 901 to 4,729 s each on 32 vCPUs (AMD EPYC).", "r²SCAN relaxation of carriers that the clean core traps, in the dipole's cell, with a search for lower electronic states, in our DFT code, 7 runs (672 atoms): 38 to 135 s each on one H100.", "HSE06 single point of carriers that the clean core traps, in the dipole's cell, with a search for lower electronic states, in our DFT code (672 atoms): 85 s on one H100.", "dielectric-dependent r²SCAN hybrid single point of the defect in the dipole's cell, with a search for lower electronic states, in our DFT code (673 atoms): 131 s on one H100.", "dielectric-dependent r²SCAN hybrid single point of the host alone in the dipole's cell, with a search for lower electronic states, in our DFT code (672 atoms): 113 s on one H100.", "r²SCAN relaxation of the host alone in the perfect supercell, with a search for lower electronic states, in our DFT code (672 atoms): 620 s on 32 vCPUs (AMD EPYC).", "r²SCAN relaxation of the defect in the perfect supercell, with a search for lower electronic states, in our DFT code, 12 runs (673 atoms): 45 to 103 s each on one H100.", "HSE06 single point of the defect in the perfect supercell, with a search for lower electronic states, in our DFT code (673 atoms): 95 s on one H100.", "HSE06 single point of the host alone in the perfect supercell, with a search for lower electronic states, in our DFT code (672 atoms): 86 s on one H200.", "dielectric-dependent r²SCAN hybrid single point of the defect in the perfect supercell, with a search for lower electronic states, in our DFT code (673 atoms): 118 s on one H100.", "dielectric-dependent r²SCAN hybrid single point of the host alone in the perfect supercell, with a search for lower electronic states, in our DFT code (672 atoms): 106 s on one H200."]}